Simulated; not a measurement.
{"formula": "CeRuH5", "space_group": "Immm", "property": "magnetic ground state among collinear orders", "method": {"name": "r²SCAN", "program": "dft", "known_error": "On compounds of Ce, Yb and the actinides in our tests, it told rightly whether a magnet has a net moment or is an antiferromagnet in 29 of 41, and gave moments to 30 of 43 that have no magnetic order. Its competing phases and elements may have used any of our builds. Put on one zero, their energies agreed within 0.13 meV per atom in nine of ten, but about one magnetic run in fifty ended in another state."}, "notes": ["The moments are spins alone, and a site's is that within a sphere whose radius is about 0.4 of its atom's shortest bond.", "The crystal lies 48 meV per atom above another structure of this formula, one built by analogy with a form of CeCoH₅, in space group Cc.", "r²SCAN leaves the 4f electron of trivalent Ce at the Fermi level, which can make an insulator a metal. A partly filled 4f shell has several states in r²SCAN, and a calculation can end in one that is up to 0.1 eV per atom above the lowest.", "r²SCAN can give a metal moments that are too large, or that the real one lacks, and can choose the wrong order.", "The moment on Ce is the spin alone, without the orbital moment, which opposes the spin and is usually larger."], "caution": "Some of these results are doubtful; see the notes after them.", "values": {"magnetic_order": "ferrimagnetic", "kind_of_order_is_decided_in_this_method": false, "net_moment_μB_per_formula_unit": 0.08, "magnetisation_T": 0.015, "site_moments_μB": {"Ce": [0.79, -0.79], "Ru": 0.04}, "spin_polarisation_at_fermi_level_percent": -1, "list_of_orders_from_another_structure_or_filling": [{"order": "the ground state's order (spins opposed in half of the Ce–Ce pairs at 3.71 Å, 3/4 at 4.64 Å and none at 5.00 Å)", "energy_meV_per_magnetic_atom": -106}, {"order": "spins opposed in all of the Ce–Ce pairs at 3.71 Å, half at 4.64 Å and none at 5.00 Å", "energy_meV_per_magnetic_atom": -104}, {"order": "spins opposed in all of the Ce–Ce pairs at 3.71 Å, half at 4.64 Å and all at 5.00 Å", "energy_meV_per_magnetic_atom": -91}, {"order": "spins opposed in none of the Ce–Ce pairs at 3.71 Å, all at 4.64 Å and none at 5.00 Å", "energy_meV_per_magnetic_atom": -69}, {"order": "parallel spins", "energy_meV_per_magnetic_atom": 0}]}, "structure": {"cell": {"a": 3.72, "b": 4.991, "c": 6.879}, "sites": [["Ce", "2a", 0, 0, 0], ["Ru", "2c", 0.5, 0.5, 0], ["H", "2d", 0.5, 0, 0.5], ["H", "8l", 0, 0.2497, 0.3343]], "relaxed_in": "r²SCAN", "starting_structure": "a calculated one from the Alexandria database"}, "ground_state": {"method": "r²SCAN", "program": "dft", "energy_above_hull_meV_per_atom": 48}, "notes_on_the_results": {"notes": ["By their coarse meshes of k-points, the list's energies can be several meV off.", "The runs in the list of orders had another structure, spin state or filling of the orbitals than the ground state, so their energies don't measure the coupling of its spins.", "The polarisation is averaged over about 0.1 eV, and is negative since it favours the minority spin.", "The magnetic order is undecided, since the lowest states are too close to rank with confidence. One of them has a net moment of 0.7 μB per formula unit, and the values are for another. Spins are opposed in half of the Ce–Ce pairs at 3.72 Å and in 3/4 at 4.64 Å.", "This is the lowest state found from eight collinear starts. The list's distances and energies, per Ce, are from rougher runs with fewer k-points, on the structure to which parallel spins first relaxed. With the two compared states relaxed and with the full k-points, this state lies 1.4 meV per Ce below parallel spins. The list leaves out further states, from −62 up.", "Parallel spins gain 21 meV per Ce by a distortion that changes the crystal's symmetry, to which an opposed order led, and the comparison allows for that. Much of that gain may come from another filling of the f orbitals, and not from the atoms' moves.", "The list's differences are far larger than the final runs', so its states probably have other fillings of the orbitals, and those differences aren't couplings of the spins.", "It isn't a half-metal: the minority spin has a gap of 0.49 eV, but the Fermi level lies 0.23 eV above it."]}}